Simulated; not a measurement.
{"formula": "CoTiO3", "space_group": "R-3", "property": "lattice thermal conductivity", "of": {"temperature_K": 600}, "method": {"name": "the phonons' Boltzmann equation with three-phonon, four-phonon and isotope scattering but none by spins, and wave-like tunnelling between branches, on forces from r²SCAN+U", "program": "The DFT code, phono3py 4.13 and FourPhonon 1.3, with our own scripts for the force constants", "known_error": "In our test of r²SCAN near 300 K on 7 crystals with such strongly damped phonons, it was typically a factor of 1.4 from the measured value, and mostly too low. None of those was a metal or a magnet, or held hydrogen."}, "notes": ["The conductivity is a mean over directions, for the perfect lattice as it is at 0 K, whether or not that survives to this temperature.", "The force constants were fitted to the forces in 70 randomly displaced supercells, with Born charges found by perturbation theory with PBEsol+U, on the crystal as relaxed in that, with a U of 3.32 eV on Co.", "The forces are those of the antiferromagnetic state that was calculated, at 0 K. Heat that the spins carry is left out, and so is their scattering of phonons. That scattering would lower the lattice's part, above all where the spins are disordered. In our test at 300 K, MnF₂, MnO and MnTe, and NiO and Fe₂O₃ with a U, came out at 0.7 to 1.4 times their measured conductivities, but Cr₂O₃ at 3.4 times.", "The strongest bonds set the cubic forces' share, which says little of a loosely held atom.", "The carriers' medians are weighted by the heat that each mode carries, and that of the free path needn't be the product of the other two. These medians follow whichever modes still carry the heat, so more scattering can raise them.", "Branches are counted from the lowest at each wavevector.", "The phonons' mesh has 1,089 wavevectors, and a listed mode's share of the heat is that of all its equivalent wavevectors together. The modes nearest Γ also stand for the longer waves that the mesh misses, so their shares, and those of the lowest frequencies, depend on the mesh.", "Tunnelling between branches is in the conductivity, and is left out of the shares of the heat and of the medians.", "The grains' walls are taken to scatter every phonon. The values by axis within one grain have the bulk crystal's tunnelling.", "The heat capacity and the diffusivity too are the vibrations' alone.", "Wavevectors q are in the reciprocal axes of the conventional cell.", "The remaining notes are on the crystal's structure and ground state.", "In our tests on oxides, the gap in r²SCAN with a U missed measured ones by 0.5 eV on average, and was about as often too wide as too narrow.", "r²SCAN+U can choose the wrong magnetic order, or give one to a crystal that really has none."], "caution": "Some of these results are doubtful; see the notes after them.", "values": {"conductivity_W_per_m_K": 4.9, "conductivity_by_axis_W_per_m_K": {"a": 5.0, "b": 5.0, "c": 4.7}, "isotopically_pure_conductivity_W_per_m_K": 4.9, "conductivity_in_100_nm_grains_W_per_m_K": 3.8, "conductivity_by_axis_within_one_100_nm_grain_W_per_m_K": {"a": 3.9, "b": 3.9, "c": 3.6}, "frequency_below_which_heat_is_carried_in_100_nm_grains_cm-1": {"50%": 99, "90%": 281}, "percent_of_heat_by_the_lowest_three_branches_in_100_nm_grains": 74, "lattice_thermal_diffusivity_mm2_per_s": 1.3, "isochoric_heat_capacity_MJ_per_m3_K": 3.71, "heat_carriers": {"median_free_path_nm": 21, "median_speed_km_per_s": 3.9, "median_lifetime_ps": 4.3, "percent_of_heat_capacity_that_carries_half_the_heat": 0.52}, "frequency_below_which_heat_is_carried_cm-1": {"50%": 79, "90%": 238}, "percent_of_heat_by_frequency_cm-1": {"0 to 50": 21, "50 to 100": 41, "100 to 150": 19, "150 to 200": 6, "200 to 250": 5, "250 to 300": 2, "300 to 350": 1, "350 to 400": 1, "over 400": 4}, "percent_of_heat_by_branch": {"1": 18, "2": 34, "3": 28, "4": 1, "5": 2, "6": 2, "7 to 30": 14}, "modes_that_carry_the_most_heat": [{"branch": 3, "at": "q = (1/11, 0, 0)", "equivalent_wavevectors": 6, "frequency_cm-1": 57, "speed_km_per_s": 8.2, "lifetime_ps": 16, "percent_of_heat": 8.9}, {"branch": 2, "at": "q = (1/11, 0, 0)", "equivalent_wavevectors": 6, "frequency_cm-1": 28, "speed_km_per_s": 4.1, "lifetime_ps": 31, "percent_of_heat": 4.6}, {"branch": 2, "at": "q = (1/11, 0, 1/3)", "equivalent_wavevectors": 6, "frequency_cm-1": 45, "speed_km_per_s": 4.2, "lifetime_ps": 30, "percent_of_heat": 4.6}, {"branch": 3, "at": "q = (0, 0, 1/3)", "equivalent_wavevectors": 2, "frequency_cm-1": 58, "speed_km_per_s": 7.1, "lifetime_ps": 20, "percent_of_heat": 3.9}, {"branch": 1, "at": "q = (0, 1/11, 1/3)", "equivalent_wavevectors": 6, "frequency_cm-1": 43, "speed_km_per_s": 4.2, "lifetime_ps": 19, "percent_of_heat": 2.8}, {"branch": 3, "at": "q = (1/11, 0, 1/3)", "equivalent_wavevectors": 6, "frequency_cm-1": 79, "speed_km_per_s": 7.3, "lifetime_ps": 5.0, "percent_of_heat": 2.3}, {"branch": 2, "at": "q = (0, 1/11, 1/3)", "equivalent_wavevectors": 6, "frequency_cm-1": 45, "speed_km_per_s": 4.2, "lifetime_ps": 15, "percent_of_heat": 2.3}, {"branch": 1, "at": "q = (1/11, 0, 0)", "equivalent_wavevectors": 6, "frequency_cm-1": 25, "speed_km_per_s": 3.6, "lifetime_ps": 17, "percent_of_heat": 1.9}], "heat_capacity_weighted_anharmonic_linewidth_percent_of_frequency": 5.1, "cubic_forces_at_classical_thermal_displacements_percent_of_harmonic": 21, "four_phonon_percent_of_heat_carrying_phonons_scattering": 11, "tunnelling_percent_of_conductivity": 16}, "structure": {"cell": {"a": 5.08, "c": 13.896}, "sites": [["Co", "6c", 0, 0, 0.1432], ["Ti", "6c", 0, 0, 0.3546], ["O", "18f", 0.0183, 0.3719, 0.9208]], "relaxed_in": "r²SCAN+U (U = 2.3 eV on Co and 1.4 eV on Ti)", "starting_structure": "a measured one from the Crystallography Open Database"}, "ground_state": {"method": "r²SCAN+U", "program": "dft", "energy_above_hull_meV_per_atom": 0, "magnetic_order": "antiferromagnetic"}, "notes_on_the_results": {"notes": ["The conductivity would be 10% higher without four-phonon scattering, and unchanged in the relaxation-time approximation.", "Our own correction for the longest sound waves, which phono3py's mesh samples poorly, gives 12% of the conductivity.", "Tunnelling isn't calculated again for the mean values without four-phonon scattering, with one isotope of each element and in grains, but is held at 0.78 W/(m K).", "By the fitted force constants, the lowest optical mode at Γ is 166 cm⁻¹, moving the atoms mostly along c, with 87% of its kinetic energy on Co and 12% on Ti; and the lowest mode of the waves that double the cell, at q = (0, 0, 3/2), is 116 cm⁻¹, moving the atoms mostly perpendicular to c, with 52% of its kinetic energy on Ti, 33% on O and 16% on Co.", "At 600 K its phonons are strongly damped. Heat then also shifts their frequencies, which is left out, and can change the value by a third or more.", "A separate calculation of its harmonic spectrum, by frozen waves, found no imaginary mode at its own wavevectors."]}, "run_times": {"this_property": ["Drawing of randomly displaced supercells: 2 s on 4 vCPUs (AMD EPYC).", "r²SCAN+U single point, 74 runs (spin-polarised): from 30 s (60 atoms, 6 k-points) to 2.1 min (100 atoms, 2×2×2 k-mesh) on 16 vCPUs (AMD EPYC), summing to 87 min.", "PBEsol+U single point, 4 runs (20 atoms, spin-polarised): from 8 s (32 k-points, light settings) to 11 s (49 k-points) on 4 vCPUs (AMD EPYC), summing to 38 s.", "PBEsol+U single point (20 atoms, 242 k-points, spin-polarised): 8 s on 16 vCPUs (AMD EPYC).", "PBEsol+U search for the lowest filling of the orbitals, 2 runs (20 atoms, 16 k-points, spin-polarised, light settings): 3 to 38 s each on 4 vCPUs (AMD EPYC).", "PBEsol+U relaxation (20 atoms, 49 k-points, spin-polarised, 6 steps): 11 s on 16 vCPUs (AMD EPYC).", "PBEsol+U single point with band energies, 2 runs (20 atoms, 242 k-points, spin-polarised): 16 s (bands at 29 k-points) and 17 s (bands at 48 k-points) on 16 vCPUs (AMD EPYC).", "PBEsol+U DFPT permittivity and Born charges with their ground state (20 atoms, 81 k-points, 200-point k-mesh for the field's response in a reduced basis, spin-polarised): 9.7 min on 16 vCPUs (Intel Xeon).", "phono3py and FourPhonon, phonon Boltzmann transport with three-phonon scattering and randomly sampled four-phonon processes, after a fit of force constants to given forces (10 atoms, 1,089 three-phonon q-points): 4.6 min on 16 vCPUs (AMD EPYC).", "Together these used 27 vCPU-hours."]}}